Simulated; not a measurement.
{"formula": "C18H12Lu2O14", "space_group": "P-1", "property": "electric field gradients and quadrupole couplings", "method": {"name": "r²SCAN+rVV10", "program": "dft", "known_error": "In our tests on 74 crystals, 83 quadrupole couplings of various elements lay typically 10% from the measured ones, and within 25% four times in five, though small ones can be far off."}, "notes": ["The gradients are for atoms at rest. Vzz is the tensor's principal value of largest size. A coupling is the size of eQVzz/h, for the isotope's tabulated quadrupole moment Q (Stone, IAEA, INDC(NDS)-0833, 2021). A site's number counts its element's sites in the structure's order.", "Spin–orbit coupling is left out, which can move the gradients at and beside Lu. In our tests it moved some heavy elements' by next to nothing, and Bi's in Bi₂Se₃ by over half.", "Our tests had no ²H. Where water or a CH₃, NH₃ or NH₄ group turns, a measured coupling is an average, and can be far smaller.", "The remaining notes are on the crystal's structure and ground state.", "The gap in r²SCAN+rVV10 is typically 20 to 30% too narrow, by our tests."], "caution": "Some of these results are doubtful; see the notes after them.", "values": {"sites": {"Lu": {"Vzz_1e21_V_per_m2": -8.25, "asymmetry": 0.6, "isotope": "175Lu", "quadrupole_coupling_size_MHz": 696, "highest_NQR_line_MHz": 144}, "H1": {"Vzz_1e21_V_per_m2": 2.86, "asymmetry": 0.07, "isotope": "2H", "quadrupole_coupling_size_MHz": 0.198, "highest_NQR_line_MHz": 0.152}, "H2": {"Vzz_1e21_V_per_m2": 2.89, "asymmetry": 0.05, "isotope": "2H", "quadrupole_coupling_size_MHz": 0.2, "highest_NQR_line_MHz": 0.153}, "H3": {"Vzz_1e21_V_per_m2": 2.85, "asymmetry": 0.06, "isotope": "2H", "quadrupole_coupling_size_MHz": 0.197, "highest_NQR_line_MHz": 0.151}, "H4": {"Vzz_1e21_V_per_m2": 3.3, "asymmetry": 0.14, "isotope": "2H", "quadrupole_coupling_size_MHz": 0.228, "highest_NQR_line_MHz": 0.179}, "H5": {"Vzz_1e21_V_per_m2": 2.79, "asymmetry": 0.05, "isotope": "2H", "quadrupole_coupling_size_MHz": 0.193, "highest_NQR_line_MHz": 0.147}, "H6": {"Vzz_1e21_V_per_m2": 3.33, "asymmetry": 0.12, "isotope": "2H", "quadrupole_coupling_size_MHz": 0.23, "highest_NQR_line_MHz": 0.179}, "C1": {"Vzz_1e21_V_per_m2": 2.45, "asymmetry": 0.62}, "C2": {"Vzz_1e21_V_per_m2": 3.94, "asymmetry": 0.49}, "C3": {"Vzz_1e21_V_per_m2": 3.44, "asymmetry": 0.15}, "C4": {"Vzz_1e21_V_per_m2": 3.34, "asymmetry": 0.11}, "C5": {"Vzz_1e21_V_per_m2": 3.8, "asymmetry": 0.52}, "C6": {"Vzz_1e21_V_per_m2": 3.27, "asymmetry": 0.1}, "C7": {"Vzz_1e21_V_per_m2": 2.54, "asymmetry": 0.51}, "C8": {"Vzz_1e21_V_per_m2": 3.75, "asymmetry": 0.25}, "C9": {"Vzz_1e21_V_per_m2": 3.32, "asymmetry": 0.11}, "O1": {"Vzz_1e21_V_per_m2": -11.6, "asymmetry": 0.85, "Vzz_axis": "at 89° to its shortest bond (to C)", "isotope": "17O", "quadrupole_coupling_size_MHz": 7.2, "highest_NQR_line_MHz": 1.95}, "O2": {"Vzz_1e21_V_per_m2": -12.3, "asymmetry": 0.78, "Vzz_axis": "at 88° to its shortest bond (to C)", "isotope": "17O", "quadrupole_coupling_size_MHz": 7.62, "highest_NQR_line_MHz": 2.09}, "O3": {"Vzz_1e21_V_per_m2": -13.4, "asymmetry": 0.6, "Vzz_axis": "at 89° to its shortest bond (to C)", "isotope": "17O", "quadrupole_coupling_size_MHz": 8.27, "highest_NQR_line_MHz": 2.34}, "O4": {"Vzz_1e21_V_per_m2": -12.4, "asymmetry": 0.44, "Vzz_axis": "at 84° to its shortest bond (to C)", "isotope": "17O", "quadrupole_coupling_size_MHz": 7.68, "highest_NQR_line_MHz": 2.23}, "O5": {"Vzz_1e21_V_per_m2": -11.9, "asymmetry": 0.68, "Vzz_axis": "at 86° to its shortest bond (to C)", "isotope": "17O", "quadrupole_coupling_size_MHz": 7.37, "highest_NQR_line_MHz": 2.06}, "O6": {"Vzz_1e21_V_per_m2": -12.6, "asymmetry": 0.78, "Vzz_axis": "at 86° to the line to its nearest atom, an H", "isotope": "17O", "quadrupole_coupling_size_MHz": 7.77, "highest_NQR_line_MHz": 2.13}, "O7": {"Vzz_1e21_V_per_m2": -11.9, "asymmetry": 0.54, "Vzz_axis": "at 85° to its shortest bond (to C)", "isotope": "17O", "quadrupole_coupling_size_MHz": 7.38, "highest_NQR_line_MHz": 2.1}}}, "structure": {"cell": {"a": 6.957, "b": 7.426, "c": 10.077, "alpha": 74.88, "beta": 71.67, "gamma": 87.99}, "sites": [["Lu", "2i", 0.1886, 0.2836, 0.4863], ["H", "2i", 0.228, 0.4101, 0.1489], ["H", "2i", 0.182, 0.8046, 0.0889], ["H", "2i", 0.3398, 0.3887, 0.8959], ["H", "2i", 0.276, 0.6606, 0.332], ["H", "2i", 0.4314, 0.8085, 0.8497], ["H", "2i", 0.4937, 0.5859, 0.333], ["C", "2i", 0.0639, 0.4905, 0.8565], ["C", "2i", 0.126, 0.4659, 0.7077], ["C", "2i", 0.1281, 0.4477, 0.0839], ["C", "2i", 0.1913, 0.4373, 0.9415], ["C", "2i", 0.212, 0.9886, 0.2794], ["C", "2i", 0.3222, 0.8888, 0.0496], ["C", "2i", 0.3602, 0.997, 0.1339], ["C", "2i", 0.4176, 0.9285, 0.5575], ["C", "2i", 0.4613, 0.8909, 0.9161], ["O", "2i", 0.0317, 0.5374, 0.6193], ["O", "2i", 0.1117, 0.8344, 0.3485], ["O", "2i", 0.198, 0.1291, 0.3273], ["O", "2i", 0.2471, 0.9887, 0.6062], ["O", "2i", 0.2672, 0.357, 0.6723], ["O", "2i", 0.3583, 0.5502, 0.3346], ["O", "2i", 0.4707, 0.7638, 0.5921]], "relaxed_in": "r²SCAN+rVV10", "starting_structure": "a measured one from the Crystallography Open Database"}, "ground_state": {"method": "r²SCAN+rVV10", "program": "dft", "energy_above_hull_meV_per_atom": 130, "magnetic_order": "none"}, "notes_on_the_results": {"notes": ["By Löwdin's projections, O3's p orbital along the axis of Vzz holds 1.82 electrons, and the two across it 1.50 each on average; O4's p orbital along the axis of Vzz holds 1.80 electrons, and the two across it 1.49 each on average; O6's p orbital along the axis of Vzz holds 1.91 electrons, and the two across it 1.57 each on average. These counts move charge from anions to cations, so they compare only between sites with like neighbours, and to about 0.03 electron. In our tests such counts followed large changes of a gradient, but not always those of about 10%.", "Where the asymmetry is near 1, Vzz's sign and axis say little."]}, "run_times": {"this_property": ["r²SCAN+rVV10 single point with electric field gradients (46 atoms, 100 k-points): 50 s on 16 vCPUs (AMD EPYC).", "r²SCAN+rVV10 single point (46 atoms, 100 k-points): 51 s on 16 vCPUs (AMD EPYC).", "Together these used 27 vCPU-minutes."]}}